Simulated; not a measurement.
{"defect": "a vacancy of O", "passivant": "F", "place": "0.9 Å into the amorphous InGaZn₄O₇ from interface 2, amorphous InGaZn₄O₇ over amorphous HfO₂", "stack": "amorphous HfO₂ on amorphous InGaZn₄O₇", "series": ["the passivants of one O vacancy (at O257, a vacancy of O) in a stack of amorphous HfO₂ on amorphous InGaZn₄O₇, by the passivant"], "model": "The clean cell has 263 atoms and is 11.0 × 11.0 Å in the plane. It repeats 14 Å of amorphous InGaZn₄O₇ and 12 Å of amorphous HfO₂, with no vacuum. The periodic stack has 14 Å of amorphous InGaZn₄O₇ and 12 Å of amorphous HfO₂, with two abrupt interfaces and no hydrogen. Both glasses were melted and quenched together, with walls to keep their cations from mixing, on the learned potential NEP89, and then annealed on the learned potential PET-MAD, while a restraint kept the layers from polarising along the normal. This one was chosen from 10 that r²SCAN relaxed, by their energies, gaps, built-in fields and odd coordinations. r²SCAN aged it by keeping whichever of 560 local disturbances lowered it, and relaxed its atoms and its period at a fixed area. It is one model of many possible local structures.", "method": "Plane-wave PAW DFT in our DFT code, with waves that fade out about a cutoff of 510 eV and end at 561, the one k-point (¼, ¼, ¼) and 0.01 eV of Gaussian smearing. The meta-GGA r²SCAN and the screened hybrid HSE06 each relaxed all the atoms, at a fixed lattice. The learned potential PET-MAD, which knows no charge, relaxed 58 starts of the bare defect and 48 with the passivant, and proposed their forms. Rough neutral single points, and then the relaxed states' orbitals, suggested which charges could be stable with the Fermi level between about -0.3 and 4.1 eV on HSE06's scale below. No charge past ±4 was tried, nor past ±2 in a cell that differs from the clean one only by an O atom or an added H. r²SCAN relaxed the likeliest forms, and any that were built by rule, with the charge +2, +1 or 0 when bare and +1 or 0 with the passivant. In each charge that the bare defect or the passivated one held, it also relaxed any new form among the lowest two that another learned potential found from those forms and 32 or more distortions. For the bare and the passivated defect that search had two rounds, whose starts and forms are counted together, repeats included. The second had more and other distortions, and handed up to twice as many forms to r²SCAN. HSE06 relaxed the lowest of them, and further starts. Each charge's lowest state was then solved again with a free spin and a search for lower electronic states. A charge counts only if it stays at the defect, and its periodic images are removed by this study's own solution of Komsa and Pasquarello's model for layered dielectrics. The single points are only of the charges that HSE06 holds. So small a cell can't show a shallow level. A layer's band edges are calculated apart, in the same functional on a k-mesh, and lined up by the potential at its inner atoms. They are the bulk material's, and lack a thin layer's confinement, though a monolayer's are those of the lone sheet. A crystal's have r²SCAN's shift from spin–orbit coupling, which nothing else has, and a glass's lie in the tails of its bands. No energy has vibrations or temperature.", "known_errors": "Against 10 measured activation energies of H₂'s reaction with dangling bonds and of the H's loss, with zero-point terms, HSE06 was 0.35 eV off on average (16% of their size). That missed our marks, but beat predicting no change between like cases. The others' mean misses were: HISS 0.36 eV (17%), r²SCAN 0.39 eV (18%). At the Si and Ge of a channel, its barriers counted from H₂ in the gas were on average 0.33 eV too low (21%), and its energies to free an H atom 0.48 eV too high (18%). Some of the measured barriers count from H₂ dissolved in the oxide, which could move that first error by 0.1 eV (6%) either way. Those are all in Si, SiGe, SiC or SiO₂, and no other material's, passivant's or step's energy was checked. r²SCAN's anharmonic X–H stretches were on average 2.6% from 12 measured ones, some of them on free surfaces. That failed our check, as it did no better between like cases than predicting no change. Against 10 measured levels of dangling bonds at Si and SiC under SiO₂, HSE06 was 0.58 eV off on average (28% of the gap). That failed our check, as it did no better between like cases than predicting no change. On Si its +1/0 levels were on average 0.31 eV too low (28%), and its 0/−1 levels 0.13 eV too high (12%). On SiC those of a C adatom over a second-layer C, which may not be the measured centre, were 2.01 eV too high (62%). Against 46 measured levels of main-group defects in bulk crystals, placed in the middle of such stacks' channels, HSE06 gave a value for 43, and was 0.13 eV off on average (7% of the gap). That missed our marks, but beat predicting no change between like cases. Against 24 measured levels of transition metals placed likewise, HSE06 was 0.18 eV off on average (13% of the gap). That passed our check. Against 9 measured levels in insulators, which are less surely assigned, HSE06 gave a value for 7, and was 0.54 eV off on average (8% of the insulator's calculated gap), mostly too low. That missed our marks, but beat predicting no change between like cases. Against 36 measured valence offsets at insulators, HSE06 was 0.73 eV off on average (36% of their size), mostly too low. That missed our marks, but beat predicting no change between like cases. HSE06's isotropic hyperfine couplings were a median of 22% from 9 measured ones. That missed our marks, but beat predicting no change between like cases. A 4×4 k-mesh moved r²SCAN's formation energies of seven defects by up to 0.03 eV (about 1%) in a stack on Si that is 12 Å wide, and a Si vacancy's by 0.18 eV (about 5%) in one of 11 Å. The search for forms had one round unless the method says two, and it can miss a lower one, above all in a glass. After one round, a harder search put some charge over 0.1 eV lower in r²SCAN in 18 of 70 random defects, by 0.55 eV on average (19% of those formation energies) and up to 1.3. After two, a third round did so in 8 of 50 others, by 0.47 eV on average (23% of those formation energies) and up to 1.0. A state with fewer than two unpaired electrons had our DFT code's light search for lower electronic states, and its standard one lowered none of 180 such states. In 139 defects, VASP's r²SCAN levels on the same structures differed by 0.02 eV on average (0.8% of the first layer's HSE06 gap). In 73 cases drawn at random, a wider search from another seed found a passivated form over 0.1 eV lower in r²SCAN for 21, by up to 3.44 eV (74% of its binding energy). In 69 cases, VASP's r²SCAN binding energy on the same structures differed by 0.03 eV on average (0.5%).", "notes": ["The lone interstitial: In HSE06's charge −1 it brings the new bonds In16–F264 and Zn63–F264.", "Bare: In r²SCAN charge +2 lies 3.14 eV lower, by its relaxation alone, once the defect has moved to a site nearby, which isn't counted here.", "Bare: No vacancy was annealed. An ionic glass can close up around an ionised one, so charge +2 may reach lower forms, which would raise its levels. In two bulk cells of amorphous IGZO, anneals gained 0.5 to 0.9 eV, though much of that may have been the glass's own ageing.", "Bare: A level within about 1 eV of an edge of amorphous InGaZn₄O₇ may be that of a carrier which the glass traps by itself, beside the defect.", "With the passivant: Other charges were tried only in r²SCAN, which gave none that HSE06 took up. This cell can't show a shallow level.", "Bare: In HSE06's charge +2 the atoms that have moved or rebonded reach nearly or right across the cell, so that form may need its own periodic images. "], "conventions": "Edges, levels and orbitals count from each functional's own valence edge of amorphous InGaZn₄O₇, where that layer comes nearest to the bare defect, though a lone interstitial inside that layer counts from the edge at its own place. A built-in field makes that edge vary with depth, which moves any energy that changes the charge. A binding energy is what it takes to remove the passivant, and a reaction energy is negative where passivation gives energy off. An energy at an edge or at mid-gap has the Fermi level there in amorphous InGaZn₄O₇, and each defect in its lowest held charge. Atoms keep their numbers in the clean stack, added ones follow those, and z runs across the layers. Each near atom is at its periodic image nearest the defect, so a bond may cross the cell's edge. An IAO charge is an atom's charge in our DFT code's intrinsic atomic orbitals.", "band_edges_eV": {"HSE06": {"amorphous InGaZn₄O₇": {"valence": 0.0, "conduction": 2.47}, "amorphous HfO₂": {"valence": -0.02, "conduction": 5.53}}, "HISS": {"amorphous InGaZn₄O₇": {"valence": 0.0, "conduction": 3.4}, "amorphous HfO₂": {"valence": -0.05, "conduction": 6.3}}, "TASK": {"amorphous InGaZn₄O₇": {"valence": 0.0, "conduction": 2.25}, "amorphous HfO₂": {"valence": -0.2, "conduction": 5.12}}, "r²SCAN": {"amorphous InGaZn₄O₇": {"valence": 0.0, "conduction": 1.32}, "amorphous HfO₂": {"valence": -0.13, "conduction": 4.31}}}, "binding_energy_eV": {"against a free F atom": {"with both in charge +1": {"HSE06": 5.7, "HISS": 5.96, "r²SCAN": 5.93}, "at the valence edge": {"HSE06": 4.2, "HISS": 3.9, "r²SCAN": 5.36}, "at mid-gap": {"HSE06": 5.43, "HISS": 5.6, "r²SCAN": 5.93}, "at the conduction edge": {"HSE06": 4.94, "HISS": 4.77, "r²SCAN": 5.49}}, "against interstitial F, as found at one place 6.1 Å into the amorphous InGaZn₄O₇": {"at the valence edge, where HSE06 gives that the charge −1": {"HSE06": 3.28, "r²SCAN": 3.18}, "at mid-gap, where HSE06 gives that the charge −1": {"HSE06": 3.28, "r²SCAN": 3.08}, "at the conduction edge, where HSE06 gives that the charge −1": {"HSE06": 1.55, "r²SCAN": 1.99}}}, "reaction_energy_at_mid-gap_eV": {"exchanging atoms with F₂ molecules": {"HSE06": -4.66, "HISS": -4.95, "r²SCAN": -5.07}, "from HF, giving off 1/2 H₂": {"HSE06": -1.75, "HISS": -1.91, "r²SCAN": -2.25}}, "effect on the gap of amorphous InGaZn₄O₇": {"bare, it has a deep level in the gap; with the passivant, it has the charge +1 across the gap, as a fixed charge or an ionised donor": ["HSE06", "HISS", "r²SCAN"]}, "lowest_held_charges_as_the_Fermi_level_rises_through_that_gap": {"bare": {"HSE06": ["+2", "+1", "0"], "HISS": ["+2", "+1", "0"], "TASK": ["+2", "+1", "0"], "r²SCAN": ["+2", "+1", "0"]}, "passivated": {"HSE06": ["+1"], "HISS": ["+1"], "r²SCAN": ["+1"]}}, "charge_transition_levels_eV": {"bare": {"+2/+1": {"HSE06": 1.51, "HISS": 2.06, "TASK": 0.42, "r²SCAN": 0.57}, "+1/0": {"HSE06": 1.71, "HISS": 2.2, "TASK": 1.03, "r²SCAN": 0.88}}, "passivated": "No deep level was found."}, "agreement_of_the_functionals": {"spread_of_the_binding_energy_at_mid-gap": "0.50 eV, or 9% of HSE06's binding energy", "all_give_the_reaction_with_the_elements_one_sign": true, "all_give_one_effect_on_the_gap": true}, "bare_at_mid-gap_in_HSE06": [{"charge": "+2", "net_spin_moment_mu_B": 0, "atoms": [{"atom": "Zn45", "bonds_angstrom": {"O198": 1.838, "O242": 1.945, "O249": 1.96}, "bond_angles_degrees": [90.1, 120.4, 143.7], "iao_charge": 1.47, "iao_charge_in_the_clean_stack": 1.5}, {"atom": "Zn41", "bonds_angstrom": {"O244": 1.983, "O223": 2.019, "O73": 2.08, "O198": 2.088}, "bond_angles_degrees": [87.3, 87.4, 104.1, 108.6, 111.4, 154.0], "iao_charge": 1.49, "iao_charge_in_the_clean_stack": 1.51}, {"atom": "In18", "bonds_angstrom": {"O126": 2.017, "O197": 2.056, "O263": 2.096, "O252": 2.155, "O226": 2.271}, "iao_charge": 1.05, "iao_charge_in_the_clean_stack": 1.07}, {"atom": "Hf183", "bonds_angstrom": {"O120": 1.987, "O186": 1.992, "O108": 1.998, "O133": 2.051, "O244": 2.054}, "iao_charge": 1.47, "iao_charge_in_the_clean_stack": 1.53}, {"atom": "Zn38", "bonds_angstrom": {"O189": 1.862, "O226": 1.872, "O93": 1.906}, "bond_angles_degrees": [102.1, 111.3, 132.5], "iao_charge": 1.46, "iao_charge_in_the_clean_stack": 1.48}, {"atom": "O198", "bonds_angstrom": {"Zn45": 1.838, "Zn42": 1.93, "Zn41": 2.088}, "bond_angles_degrees": [111.5, 111.6, 136.2], "iao_charge": -1.34, "iao_charge_in_the_clean_stack": -1.37}, {"atom": "Zn51", "bonds_angstrom": {"O193": 1.855, "O197": 2.01, "O252": 2.013}, "bond_angles_degrees": [89.9, 127.1, 139.4], "iao_charge": 1.47, "iao_charge_in_the_clean_stack": 1.48}, {"atom": "O226", "bonds_angstrom": {"Zn38": 1.872, "Zn30": 2.003, "Hf148": 2.265, "In18": 2.271}, "bond_angles_degrees": [84.9, 86.4, 96.4, 109.5, 123.7, 146.6], "iao_charge": -1.19, "iao_charge_in_the_clean_stack": -1.25}], "distances_across_the_defect_angstrom": {"Zn45–Zn41": 3.25, "Zn41–Hf183": 3.44, "Zn45–In18": 3.84, "Zn41–In18": 4.14, "Zn45–Hf183": 4.19, "In18–Hf183": 4.69}, "new_bonds_angstrom": {"Ga3–O67": 2.1, "In18–O226": 2.27, "Zn41–O198": 2.09, "Zn59–O122": 2.26, "O82–Hf152": 2.62}, "broken_bonds_angstrom": {"Zn38–O198": 3.46, "Zn51–O226": 2.44}, "largest_move_of_a_host_atom_angstrom": {"within 5 Å": 1.11, "beyond": 0.67}, "localised_orbitals": [{"eV": 2.92, "spin": "both", "filling": 0.0, "share_on_the_near_atoms": 0.41, "largest_shares": {"In18": 0.12, "Zn45": 0.07, "O126": 0.03, "O197": 0.03}}], "included_correction_for_periodic_images_eV": 0.21}], "passivated_in_HSE06": [{"charge": "+1", "net_spin_moment_mu_B": 0, "atoms": [{"atom": "F264", "bonds_angstrom": {"Zn45": 2.008, "In18": 2.226, "Hf183": 2.657}, "bond_angles_degrees": [112.6, 113.0, 123.7], "iao_charge": -0.64}], "new_bonds_angstrom": {"In18–F264": 2.23, "Zn45–F264": 2.01, "Hf183–F264": 2.66}, "largest_move_of_a_host_atom_angstrom": {"within 5 Å": 0.26, "beyond": 0.15}, "included_correction_for_periodic_images_eV": 0.05, "near_atoms_angstrom": {"F264": [0.0, 0.0, 0.0], "Zn45": [1.58, 1.24, 0.13], "In18": [-1.9, 0.95, 0.66], "Zn41": [0.54, -1.96, 1.25], "Hf183": [0.18, -1.68, -2.05], "O244": [1.25, -2.49, -0.46], "O108": [1.01, 0.02, -2.72], "O197": [-2.87, -0.71, -0.07], "O222": [0.59, -0.51, 2.89], "O263": [-2.38, 1.69, -1.26], "O198": [3.19, 0.28, 0.47], "O223": [-1.25, -2.44, 1.79], "O249": [1.18, 2.97, 1.02], "O242": [2.15, 2.23, -1.5], "Zn58": [-2.33, -2.58, 0.1], "O120": [-1.5, -2.68, -1.68], "O126": [-1.91, 2.85, 1.34]}}], "higher_forms_with_the_passivant": {"charge +1": {"r²SCAN": [{"eV_higher": 0.24, "net_spin_moment_mu_B": 0, "new_bonds_angstrom": {"In18–F264": 2.28, "Zn41–O198": 1.96, "Zn41–F264": 2.1, "Zn45–O126": 1.94, "Zn45–O255": 1.97, "Hf171–O202": 2.76, "Hf183–F264": 2.28}, "broken_bonds_angstrom": {"Zn30–O126": 3.66, "Zn41–O73": 3.01, "Zn41–O223": 3.3, "Zn45–O198": 3.89}}]}}, "charges_tried_and_not_held_with_the_passivant": {"r²SCAN": {"0": "an electron lay in the stack's own empty states, wholly or in part"}}, "run_times": ["r²SCAN relaxation in our DFT code, 40 runs (262 to 264 atoms): 108 to 1,723 s each on 16 vCPUs (AMD EPYC, Intel Xeon).", "search of the defect's forms with the learned potential PET-MAD, 6 runs (262 to 264 atoms): 176 to 546 s each on 16 vCPUs (AMD EPYC, Intel Xeon).", "r²SCAN single point with a search for lower states in our DFT code, 7 runs (262 to 264 atoms): 173 to 444 s each on 32 vCPUs (AMD EPYC, Intel Xeon).", "r²SCAN rough single points on the proposed forms in our DFT code, 14 runs (262 to 264 atoms): 41 to 532 s each on 16 vCPUs (AMD EPYC, Intel Xeon).", "relaxations with a learned potential, and not DFT, 10 runs (262 to 264 atoms): 8 to 19 s each on one shared H100.", "HSE06 relaxation in our DFT code, 6 runs (262 to 263 atoms): 26 to 47 s each on one H200.", "HSE06 single point with a search for lower states in our DFT code (263 atoms): 1,211 s on 32 vCPUs (AMD EPYC).", "HSE06 single point with a search for lower states in our DFT code (262 atoms): 63 s on one H100.", "HSE06 single point with a search for lower states in our DFT code, 4 runs (262 to 264 atoms): 64 to 118 s each on one H200.", "HISS single point with a search for lower states in our DFT code, 2 runs (262 to 263 atoms): 86 s each on one H200.", "HISS single point with a search for lower states in our DFT code (263 atoms): 1,617 s on 32 vCPUs (AMD EPYC).", "HISS single point with a search for lower states in our DFT code, 2 runs (262 atoms): 84 to 146 s each on one H100.", "TASK single point with a search for lower states in our DFT code, 4 runs (262 to 263 atoms): 174 to 559 s each on 32 vCPUs (AMD EPYC, Intel Xeon).", "HSE06 relaxation in our DFT code, 2 runs (264 atoms): 400 to 402 s each on 32 vCPUs (AMD EPYC)."]}